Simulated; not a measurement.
{"formula": "Sr2Cu2In", "space_group": "Immm", "property": "relaxed structure and formation energy", "method": {"name": "r²SCAN", "program": "dft", "known_error": "On alloys and other crystals with few anions or none in our tests, it missed measured formation enthalpies by 0.05 eV per atom and volumes by 1.5% on average. Its competing phases and elements may have used any of our builds. Put on one zero, their energies agreed within 0.13 meV per atom in nine of ten, but about one magnetic run in fifty ended in another state."}, "notes": ["A learned potential took the relaxation's first steps, and DFT finished it. No distortion of lower symmetry was looked for, except any that an order of spins or orbitals brings, so the crystal may be unstable against one.", "The hull is built from a list of measured and predicted phases of these elements, in the same method. Most of those were relaxed by a learned potential and then loosely by DFT, which in a few left the potential's cell as it was.", "In our tests the cohesive energies of 22 transition metals missed by 0.4 eV per atom on average, and a compound carries its elements' errors in proportion.", "The states at the Fermi level are averaged over about 0.1 eV.", "The formation energy is relative to fcc Sr (ferromagnetic in r²SCAN, unlike the real metal; the moments lower that metal by about 8 meV per Sr atom), fcc Cu and tetragonal In.", "Our list of phases has no other structure of this formula, so none was compared."], "values": {"formation_energy_eV_per_atom": -0.219, "energy_above_hull_meV_per_atom": 51, "cohesive_energy_eV_per_atom": 2.97, "band_gap_eV": 0.0, "states_at_fermi_level_per_eV_per_atom": 0.5, "unenhanced_sommerfeld_coefficient_mJ_per_K2_per_mol_of_atoms": 1.17, "density_g_per_cm3": 5.43, "volume_Å3_per_atom": 25.52, "magnetic_order": "none", "dimensions_of_bonding": 3, "is_polar": false, "nearest_neighbours_Å": {"Cu–Cu": 2.56, "Cu–In": 2.81, "Sr–Cu": 3.21}, "neighbours": {"Sr": "6 Cu (4 at 3.21 and 2 at 3.34 Å), 4 In (2 at 3.57 and 2 at 3.62 Å) and 5 Sr at 3.85 Å", "Cu": "1 Cu at 2.56 Å, 2 In at 2.81 Å and 6 Sr (4 at 3.21 and 2 at 3.34 Å)", "In": "4 Cu at 2.81 Å and 8 Sr (4 at 3.57 and 4 at 3.62 Å) [icosahedron]"}, "lowest_mixture_of_other_formulas": [{"formula": "SrCu3", "space_group": "R-3m", "share_of_atoms": 0.533, "formation_energy_eV_per_atom": -0.062, "structure_is_from": "OQMD"}, {"formula": "Sr3In2", "space_group": "C2/c", "share_of_atoms": 0.333, "formation_energy_eV_per_atom": -0.484, "structure_is_by_analogy": true}, {"formula": "SrIn", "space_group": "Fdd2", "share_of_atoms": 0.133, "formation_energy_eV_per_atom": -0.564, "structure_is_from": "the Materials Project"}], "energy_above_that_mixture_meV_per_atom": 51}, "structure": {"cell": {"a": 4.445, "b": 6.002, "c": 9.565}, "sites": [["Sr", "4i", 0, 0, 0.2988], ["Cu", "4g", 0, 0.2867, 0], ["In", "2b", 0, 0.5, 0.5]], "relaxed_in": "r²SCAN", "before_relaxation": {"source": "a calculated one from the Alexandria database", "space_group": "Immm", "cell": {"a": 4.554, "b": 6.026, "c": 9.505}, "sites": [["Sr", "4i", 0, 0, 0.2977], ["Cu", "4g", 0, 0.2854, 0], ["In", "2b", 0, 0.5, 0.5]]}}, "notes_on_the_results": {"notes": ["The relaxed crystal is itself among the listed phases, one from Alexandria.", "No lower state came from starting with parallel spins."]}, "run_times": {"relaxation_and_ground_state": ["The learned potential PET-MAD, first guess at the structure, which DFT may not use (5 atoms): 11 s on 4 vCPUs (AMD EPYC).", "r²SCAN single point, 5 runs (5 atoms): from 9 s (72 k-points, spin-polarised) to 18 s (768 k-points) on 4 vCPUs (AMD EPYC), summing to 64 s.", "r²SCAN relaxation (5 atoms, 300 k-points, 6 steps): 20 s on 4 vCPUs (AMD EPYC).", "r²SCAN single point with band energies (5 atoms, 432 k-points, bands at 322 k-points): 13 s on 16 vCPUs (AMD EPYC).", "Together these used 9.8 vCPU-minutes."]}}